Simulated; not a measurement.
{"formula": "BeGeAs2", "space_group": "I-42d", "property": "effective masses", "method": {"name": "r²SCAN without spin–orbit coupling or phonons, as the bare bands' conductivity masses, averaged over each edge's carriers at 300 K", "program": "The DFT code and BoltzTraP2 26.3.1", "known_error": "In our tests against HSE06 with spin–orbit coupling, r²SCAN's mean masses were 8% off for the electrons of 12 semiconductors and 13% off for the holes of nine, which were mostly too light."}, "notes": ["A carrier's mass is the harmonic mean over directions.", "The distance to the next band is the least at one k-point, among the states within 0.1 eV of the edge.", "Spin–orbit coupling splits a degenerate valence top, and can make the holes' density-of-states mass lighter.", "Coordinates of k are in the reciprocal axes of the conventional cell."], "structure": {"cell": {"a": 5.399, "c": 10.85}, "sites": [["Be", "4a", 0, 0, 0], ["Ge", "4b", 0, 0, 0.5], ["As", "8d", 0.2217, 0.25, 0.125]], "relaxed_in": "r²SCAN", "starting_structure": "a calculated one from the Materials Project"}, "values": {"electron_mass_mₑ": 0.37, "electron_masses_by_direction_mₑ": {"in the ab plane": 0.31, "along c": 0.61}, "electron_density_of_states_mass_mₑ": 0.55, "effective_density_of_conduction_states_at_300_K_per_cm3": 1e+19, "conduction_bottom_at": "near k = (0, 0, 0.89)", "distance_to_the_next_conduction_band_eV": 0.0, "hole_mass_mₑ": 0.32, "hole_masses_by_direction_mₑ": {"in the ab plane": 0.31, "along c": 0.34}, "hole_density_of_states_mass_mₑ": 0.89, "effective_density_of_valence_states_at_300_K_per_cm3": 2.1e+19, "valence_top_at": "Γ", "distance_to_the_next_valence_band_eV": 0.0}, "ground_state": {"method": "r²SCAN", "program": "dft", "energy_above_hull_meV_per_atom": 0, "magnetic_order": "none"}, "notes_on_the_results": {"notes": ["Two bands meet at the valence top.", "The remaining notes are on the crystal's structure and ground state.", "At its size, the gap in r²SCAN is typically 20 to 40% too narrow, by our tests, and can be under half the real one."]}, "run_times": {"this_property": ["r²SCAN single point with band energies (8 atoms, 147 k-points, bands at 46 k-points): 19 s on 4 vCPUs (AMD EPYC).", "r²SCAN single point with band energies, 5 runs (8 atoms, 147 k-points): from 8 s (bands at 248 k-points) to 23 s (bands at 320 k-points) on 16 vCPUs, summing to 86 s.", "BoltzTraP2, band interpolation and Boltzmann transport (8 atoms, 5 bands, 690 irreducible k-points): 28 s on 4 vCPUs (Intel Xeon).", "Together these used 26 vCPU-minutes."]}}